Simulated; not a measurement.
{"formula": "CuAu14Sb", "space_group": "Amm2", "property": "Bader charges", "method": {"name": "r²SCAN, with Bader's analysis of the density", "program": "our DFT code", "known_error": "In our tests on over 100 crystals, our DFT code's and VASP's mean charges of an element differed by 0.01 e in the median, and by about 0.3 e at most, in perchlorates, where our DFT code's match a calculation with all the electrons."}, "notes": ["Sites are numbered by element in the order of the structure's list, and are given only where an element's atoms differ by 0.05 e or more.", "A Bader charge is not an oxidation state: in a salt it's usually smaller, and in an alloy it also counts how the atoms share the space.", "Our own script averages the atoms' charges, and gives any maximum of the density on a bond between two like atoms of a non-metal or metalloid to those atoms.", "Electrons between the atoms, as in an electride, count as an atom's unless the density has a maximum there.", "The values leave out spin–orbit coupling."], "values": {"mean_charges_e": {"Cu": 0.37, "Au": -0.07, "Sb": 0.6}, "charges_of_unlike_sites_e": {"Au1": -0.01, "Au2": -0.02, "Au3": -0.05, "Au4": -0.04, "Au5": -0.18, "Au6": -0.01, "Au7": -0.1}, "mean_basin_volumes_Å3": {"Cu": 12.2, "Au": 18.0, "Sb": 18.3}}, "structure": {"cell": {"a": 9.577, "b": 5.827, "c": 10.111}, "sites": [["Cu", "2a", 0, 0, 0], ["Au", "2b", 0.5, 0, 0.162], ["Au", "2b", 0.5, 0, 0.6644], ["Au", "4c", 0.2421, 0, 0.834], ["Au", "4c", 0.2571, 0, 0.3299], ["Au", "4d", 0, 0.2464, 0.2507], ["Au", "4e", 0.5, 0.2472, 0.914], ["Au", "8f", 0.2475, 0.2456, 0.0809], ["Sb", "2a", 0, 0, 0.5009]], "relaxed_in": "r²SCAN", "starting_structure": "a calculated one from the Alexandria database"}, "ground_state": {"method": "r²SCAN", "program": "our DFT code", "energy_above_hull_meV_per_atom": 51, "magnetic_order": "none"}, "run_times": {"this_property": ["Our DFT code, r²SCAN single point with Bader charges (16 atoms, 768 k-points): 40 s on 16 vCPUs (AMD EPYC)."]}}